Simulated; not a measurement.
{"formula": "CuFeBr4", "space_group": "I-4", "property": "effective masses", "method": {"name": "r²SCAN+U+rVV10 without spin–orbit coupling or phonons, as the bare bands' conductivity masses, averaged over each edge's carriers at 300 K", "program": "The DFT code and BoltzTraP2 26.3.1"}, "notes": ["A carrier's mass is the harmonic mean over directions.", "The distance to the next band is the least at one k-point, among the states within 0.1 eV of the edge.", "The moments are held in their order, which a real crystal may have lost at 300 K. Another order, even of nearly the same energy, can halve or double a heavy mass.", "Values are capped at 50 mₑ. A heavier mass is only rough, and the interpolation's noise can make it far too light.", "These masses can depend strongly on the U, and with the same U two codes differed by a quarter in one of our tests. Real carriers in such a crystal may hop as small polarons, which are left out.", "The remaining notes are on the crystal's structure and ground state.", "r²SCAN binds monovalent Cu in halides too weakly against divalent Cu and the metal, by 0.3 to 0.5 eV for each Cu atom in our tests against measurement. So it makes the real CuCl, CuBr and CuI unstable, and halides with less Cu too stable.", "In our tests on five chlorides and bromides, the gap in r²SCAN with a U was up to 1.5 eV too narrow.", "r²SCAN+U+rVV10 can choose the wrong magnetic order, or give one to a crystal that really has none."], "caution": "Some of these results are doubtful; see the notes after them.", "values": {"electron_mass_mₑ": 15, "electron_masses_by_direction_mₑ": {"in the ab plane": 11, "along c": "over 50"}, "electron_density_of_states_mass_mₑ": 8.3, "effective_density_of_conduction_states_at_300_K_per_cm3": 6e+20, "distance_to_the_next_conduction_band_of_its_spin_eV": 0.03, "hole_mass_mₑ": 6.3, "hole_masses_by_direction_mₑ": {"in the ab plane": 5.8, "along c": 7.6}, "hole_density_of_states_mass_mₑ": 8.3, "effective_density_of_valence_states_at_300_K_per_cm3": 6e+20, "distance_to_the_next_valence_band_of_its_spin_eV": 0.0}, "structure": {"cell": {"a": 5.586, "c": 10.676}, "sites": [["Cu", "2a", 0, 0, 0], ["Fe", "2c", 0, 0.5, 0.25], ["Br", "8g", 0.253, 0.2563, 0.1251]], "relaxed_in": "r²SCAN+U+rVV10 (U = 2.5 eV on Fe)", "starting_structure": "a calculated one from the Open Quantum Materials Database"}, "ground_state": {"method": "r²SCAN+U+rVV10", "program": "dft", "energy_above_hull_meV_per_atom": 70, "magnetic_order": "antiferromagnetic"}, "notes_on_the_results": {"notes": ["Electrons: 10.7 mₑ in the ab plane and 110 along c, with a harmonic mean of 15.3. Their density-of-states mass, with all bands and valleys, is 8.26 mₑ. At the edge's own wavevector, the next band of its spin lies 0.32 eV higher. Among the states within 0.1 eV of the edge, that vertical distance falls to about 0.03 eV.", "The gap of these bands, 1.08 eV, is well under HSE06's, 2.09, but HSE06 can overstate the gaps of such compounds, so either may be the nearer.", "The magnetic cell is twice as large as the crystal's primitive cell. That folds the bands, so the next band can be the same one, brought from another wavevector."], "on_the_method": {"known_error": "We have no test on magnets or on bands as narrow as its electrons' and holes', whose masses depend strongly on the functional and the U, and whose real carriers often hop as small polarons."}}, "run_times": {"this_property": ["r²SCAN+U+rVV10 single point with band energies, 5 runs (12 atoms, 128 k-points, spin-polarised): from 20 s (bands at 36 k-points) to 2.9 min (bands at 320 k-points) on 16 vCPUs, summing to 5.5 min.", "BoltzTraP2, band interpolation and Boltzmann transport (12 atoms, 26 bands, 300 irreducible k-points): 8 s on 4 vCPUs (Intel Xeon).", "Together these used 89 vCPU-minutes."]}}